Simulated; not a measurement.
{"formula": "Li3Cr2TiSe6", "space_group": "C2/m", "property": "relaxed structure and formation energy", "method": {"name": "r²SCAN", "program": "dft", "known_error": "On compounds other than oxides and halides in our tests, it missed measured formation enthalpies by 0.06 eV per atom and volumes by 1.6% on average. Its competing phases and elements may have used any of our builds. Put on one zero, their energies agreed within 0.13 meV per atom in nine of ten, but about one magnetic run in fifty ended in another state."}, "notes": ["A learned potential took the relaxation's first steps, and DFT finished it. No distortion of lower symmetry was looked for, except any that an order of spins or orbitals brings, so the crystal may be unstable against one.", "The hull is built from a list of measured and predicted phases of these elements, in the same method. Most of those were relaxed by a learned potential and then loosely by DFT, which in a few left the potential's cell as it was.", "In our tests the cohesive energies of 22 transition metals missed by 0.4 eV per atom on average, and a compound carries its elements' errors in proportion.", "A label such as Li1 counts that element's sites, in the structure's order.", "Our list of phases has no other structure of this formula, so none was compared.", "r²SCAN can choose the wrong magnetic order, or give one to a crystal that really has none."], "caution": "Some of these results are doubtful; see the notes after them.", "structure": {"cell": {"a": 6.379, "b": 11.249, "c": 6.658, "beta": 108.73}, "sites": [["Li", "2a", 0, 0, 0], ["Li", "4g", 0, 0.3295, 0], ["Cr", "4h", 0, 0.1658, 0.5], ["Ti", "2d", 0, 0.5, 0.5], ["Se", "4i", 0.2384, 0, 0.7306], ["Se", "8j", 0.2434, 0.3285, 0.7269]], "relaxed_in": "r²SCAN", "before_relaxation": {"source": "a calculated one from the Alexandria database", "space_group": "C2/m", "cell": {"a": 6.366, "b": 11.021, "c": 6.722, "beta": 108.37}, "sites": [["Li", "2a", 0, 0, 0], ["Li", "4g", 0, 0.3335, 0], ["Cr", "4h", 0, 0.1667, 0.5], ["Ti", "2d", 0, 0.5, 0.5], ["Se", "4i", 0.2349, 0, 0.7301], ["Se", "8j", 0.247, 0.3292, 0.729]]}}, "values": {"formation_energy_eV_per_atom": -1.188, "energy_above_hull_meV_per_atom": 30, "cohesive_energy_eV_per_atom": 3.82, "band_gap_eV": 0.38, "gap_is_direct": false, "least_direct_gap_eV": 0.4, "density_g_per_cm3": 4.75, "volume_Å3_per_atom": 18.85, "magnetic_order": "ferromagnetic", "kind_of_order_is_decided_in_this_method": false, "net_moment_μB_per_formula_unit": 7.0, "dimensions_of_bonding": 3, "is_polar": false, "nearest_neighbours_Å": {"Cr–Se": 2.56, "Ti–Se": 2.61, "Li–Se": 2.69}, "neighbours": {"Li1": "6 Se (2 at 2.70 and 4 at 2.79 Å) [LiSe₆ octahedron, angles 85 to 95°]", "Li2": "6 Se (2 at 2.69, 2 at 2.74 and 2 at 2.79 Å) [LiSe₆ octahedron, angles 84 to 97°]", "Cr": "6 Se (4 at 2.56 and 2 at 2.58 Å) [CrSe₆ octahedron]", "Ti": "6 Se (2 at 2.61 and 4 at 2.63 Å) [TiSe₆ octahedron, angles 86 to 94°]", "Se1": "2 Cr at 2.58 Å, 1 Ti at 2.61 Å and 3 Li (1 at 2.70 and 2 at 2.79 Å)", "Se2": "2 Cr at 2.56 Å, 1 Ti at 2.63 Å and 3 Li (1 at 2.69, 1 at 2.74 and 1 at 2.79 Å)"}, "shortest_distances_of_other_pairs_Å": {"Li–Li": 3.66, "Cr–Ti": 3.69, "Cr–Cr": 3.71, "Li–Ti": 3.8, "Li–Cr": 3.8}, "lowest_mixture_of_other_formulas": [{"formula": "LiCrSe2", "space_group": "P-3m1", "share_of_atoms": 0.667, "formation_energy_eV_per_atom": -1.118, "structure_is_by_analogy": true}, {"formula": "LiTiSe2", "space_group": "P-3m1", "share_of_atoms": 0.333, "formation_energy_eV_per_atom": -1.42, "structure_is_from": "the Materials Project"}], "energy_above_that_mixture_meV_per_atom": 30}, "notes_on_the_results": {"notes": ["Through its 6 Se, each Li shares edges with 6 Li, 4 Cr and 2 Ti, and corners with 4 Cr and 2 Ti. Through its 6 Se, Cr shares edges with 6 Li, 3 Cr and 3 Ti, and corners with 6 Li. Through its 6 Se, Ti shares edges with 6 Li and 6 Cr, and corners with 6 Li.", "The formation energy is relative to bcc Li, antiferromagnetic bcc Cr, ω-Ti (lower in r²SCAN than its usual form) and trigonal Se.", "The magnetic order is undecided, since the lowest states are too close to rank with confidence.", "The gap depends on the order: in r²SCAN and on the same k-points, another state, with opposed spins and no net moment, has a gap that is 0.06 eV wider.", "The band gap is indirect, from a point near k = (0.22, 0.44, 0.3) to a point near k = (0.24, 0.88, 0.41). At their nearest, the two edges' k-points lie 0.27 Å⁻¹ apart. Both edges of the gap belong to the majority spin. The least direct gap within one spin lies at a point near k = (0.28, 0.39, 0.18). Here k is in the reciprocal axes of the conventional cell.", "Without a U, the gap in r²SCAN of a compound with moments on an open d shell can be several times too narrow."]}, "run_times": {"relaxation_and_ground_state": ["The learned potential PET-OMat, first guess at the structure, which DFT may not use (12 atoms): 6 s on 4 vCPUs (AMD EPYC).", "r²SCAN single point, 6 runs (12 atoms): from 14 s (60 k-points, light settings) to 35 s (4×4×4 k-mesh, spin-polarised, light settings) on 4 vCPUs (Intel Xeon), summing to 2.7 min.", "r²SCAN single point, 22 runs (spin-polarised): from 6 s (24 atoms, 30 k-points, light settings) to 61 s (48 atoms, 48 k-points) on 16 vCPUs, summing to 7.1 min.", "r²SCAN relaxation, 2 runs (spin-polarised, 5 steps): 14 s (12 atoms, 100 k-points) and 67 s (24 atoms, 48 k-points) on 16 vCPUs.", "r²SCAN single point with band energies, 3 runs (12 atoms, 192 k-points, spin-polarised): from 30 s (bands at 199 k-points) to 41 s (bands at 52 k-points) on 16 vCPUs (Intel Xeon), summing to 1.8 min.", "Together these used 2.9 vCPU-hours."]}}